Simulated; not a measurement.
{"formula": "RbAgSe", "space_group": "P-6m2", "property": "refractive index and optical absorption", "method": {"name": "r²SCAN+rVV10 by independent particles, moved to HSE06's gap, without excitons, local fields, phonons or spin–orbit coupling", "program": "dft", "known_error": "In our tests on 54 crystals with direct gaps over 1.2 eV, it missed the refractive index measured below the gap by 3% on average, while Abbe numbers were about a quarter too high, and absorption near the edge was often only half the measured."}, "notes": ["The onsets share the error of HSE06's gap. In our tests on 80 compounds of Cu or Ag, HSE06 missed the measured gap by 0.35 eV on average, and was usually too narrow.", "The remaining notes are on the crystal's structure and ground state.", "r²SCAN+rVV10 puts Cu's and Ag's filled d levels too high, so such a compound's gap is typically 0.6 to 1.1 eV too narrow, and can close."], "caution": "Some of these results are doubtful; see the notes after them.", "values": {"refractive_index_at_long_wavelengths": 2.46, "electronic_permittivity": 6.06, "refractive_index_at_589_nm": 2.45, "refractive_index_at_589_nm_by_polarisation": {"across c": 2.62, "along c": 2.1}, "birefringence_at_long_wavelengths": 0.639, "birefringence_at_589_nm": 0.518, "abbe_number": null, "onset_of_direct_absorption_at_1_per_μm_eV": 1.14, "onset_above_band_gap_eV": 0.14, "onset_of_direct_absorption_at_10_per_μm_eV": 2.12, "direct_absorption_at_589_nm_per_μm": 9.9, "efficiency_of_an_ideal_solar_cell_0.5_μm_thick_by_direct_absorption_percent": 27.8}, "structure": {"cell": {"a": 4.525, "c": 4.906}, "sites": [["Rb", "1a", 0, 0, 0], ["Ag", "1d", "1/3", "2/3", 0.5], ["Se", "1f", "2/3", "1/3", 0.5]], "relaxed_in": "r²SCAN+rVV10", "starting_structure": "a calculated one from the Alexandria database"}, "ground_state": {"method": "r²SCAN+rVV10", "program": "dft", "energy_above_hull_meV_per_atom": 9, "magnetic_order": "none"}, "notes_on_the_results": {"notes": ["Every transition is moved up by 0.57 eV, which makes the least direct gap 1.13 eV, as in HSE06. The band gap in HSE06 is 1.00 eV, and without phonons nothing is absorbed between the two.", "The transition across r²SCAN+rVV10's least direct gap, at Γ, is allowed: its Kane energy 2|p|²/m is 5.17 eV, as a mean over polarisations (7.8 across c and 0.00 along c). That is summed over the 2 transitions within about 0.03 eV of the lowest.", "Some polarisation reaches 1 per μm at 1.13 eV, and at 2.80 eV all of them do, a spread of 1.67 eV. By axis, it is first reached at 1.13 eV across c and 2.80 eV along c.", "Up to 8 eV, the mean ε₂, smoothed by 0.1 eV, has peaks of 2.5 at 2.4 eV, 6.3 at 4.6 eV and 7.2 at 6.0 eV.", "Light of 589 nm lies above the direct gap, so the index there is the real part of a complex one, which we haven't tested and which can change fast with the wavelength. The mean index doesn't rise from 656 nm to 486, where it is 2.48 and 2.33, so it has no Abbe number.", "Sunlight (AM1.5G) offers 48.3 mA/cm² above the band gap of 1.00 eV, of which a film 500 nm thick on a mirror, with no reflection at its front, absorbs 42.7 by direct transitions. With only the radiative loss of a perfect absorber with that gap, a film's efficiency would be 27.8%. That is as uncertain as the absorption near the edge.", "The shift exceeds the gap that it corrects, so the strength of the absorption near the edge is uncertain.", "The remaining notes are on the crystal's structure and ground state.", "The crystal lies 9 meV per atom above another structure of this formula, one from our own calculations in space group P6_3/mmc."]}, "run_times": {"this_property": ["HSE06 single point, 2 runs (3 atoms, 6×6×6 k-mesh): 13 to 17 s each on 16 vCPUs (Intel Xeon).", "r²SCAN+rVV10 single point with independent-particle optics (3 atoms, 448 k-points, 39 bands, k·p interpolation between the k-points): 41 s on 4 vCPUs (Intel Xeon).", "r²SCAN+rVV10 single point with independent-particle optics (3 atoms, 448 k-points, 1 k-point for the optics, 6 empty bands): 23 s on 4 vCPUs (Intel Xeon).", "Together these used 12 vCPU-minutes."]}}